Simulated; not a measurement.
{"subject": "Segregation of Mg in place of Ni to the Σ9 (221)[1-10] symmetric tilt boundary of NiAl (CsCl type)", "series": ["Guests in place of Ni at the Σ9 (221)[1-10] symmetric tilt boundary of NiAl (CsCl type), in which the guest changes", "Mg in place of Ni at the grain boundaries of NiAl (CsCl type), in which the boundary changes"], "method": "Plane-wave PAW r²SCAN, at a cutoff of 480 eV, with no spin–orbit coupling, zero-point energy or entropy. The periodic cell has 168 sites and one guest for every 0.74 nm² of the boundary, 8.6 Å from its images. Its size is fixed, and its second boundary, whose atoms are held, is 13.9 Å away. The learned potential PET-MAD proposed forms at the boundary from 48 starts. r²SCAN relaxed 6 of those forms, mostly the likeliest to be lowest. The perfect crystal, in a cell of 128 sites, was searched likewise. Throughout, the perfect crystal included, the guest replaces one Ni atom. It may prefer another sort of site, which isn't compared here. A guest beside a vacancy wasn't tried, and a large one may lie lower there. Relaxations ran to 0.015 eV/Å, looser than the program's default, on 5 k-points with a Gaussian smearing of 0.25 eV. Each energy is a single point on 30 k-points, at a smearing of 0.15 eV, with a search for lower electronic states, extrapolated to no smearing. In those the program solves a few k-points and interpolates to the rest, which isn't its default, and the search's trials take a coarser mesh. The other cells' meshes are about as dense. The other methods are such single points on r²SCAN's lowest structures, scaled to their own volume of NiAl: PBEsol (360 eV, lengths × 0.9993) and RPBE (360 eV, lengths × 1.0186). Neighbours are an element's atoms up to 1.25 times as far as its nearest. A Bader charge is left out where the program warned that the basins are ill-defined. A segregation energy is a form's energy less that of the guest's lowest form in the perfect crystal, so a negative one means that the boundary binds it. Whether the guest would dissolve or precipitate isn't tested.", "known_errors": "In our tests on 6 cases in conducting compounds, twice the area moved the lowest segregation energy by 0.03 eV on average (3% of the mean size, and at most 0.05 eV), and the change in the work of separation by 0.02 eV on average (2% of the mean size, and at most 0.03 eV). Harder searches on other potentials found a form over 0.05 eV lower, in the bulk or at the boundary, in 1 of 20 random cases, and on the faces in 1 of 20. The wider cells were of NiAl, RuAl and TiN, the searches were in those, ZrN and TaN, and neither had a silicide or an antisite.", "lab_check": "Too few measurements could be compared to pass or fail our segregation energies in conducting compounds. Against the only one, a loosely measured free energy in NiAl, r²SCAN bound the guest too strongly, by 438% of the measured size.", "clean_boundary": {"method": "r²SCAN", "crystal": "CsCl type", "sigma": 9, "disorientation_deg": 38.94, "energy_J_m2": 1.198, "excess_volume_A": 0.5, "roomiest_hole_radius_A": 2.11, "roomiest_hole_radius_in_the_bulk_A": 1.6, "repeat_in_coincidence_cells": 1, "found_by": "A search of 5,180 trials on interatomic potentials, ranked by the learned PET-MAD, varied the grains' slide, the boundary's number of atoms and its repeat, at the crystal's composition. r²SCAN relaxed the lowest candidates, and this is the lowest of those that ended soundly, or the simplest that ties with it. Another form lies within 3% of its energy."}, "in_the_perfect_crystal": [{"form": "in place of Ni", "r²SCAN": {"site_without_the_guest": {"neighbours": "8 Al at a mean 2.48 Å and 6 Ni at a mean 2.86 Å", "Voronoi_volume_A3": 11.7}, "guest_to_neighbours_A": {"Al": [2.61, 2.61, 2.61, 2.61, 2.61, 2.61, 2.61, 2.61], "Ni": [2.83, 2.83, 2.83, 2.83, 2.83, 2.83]}, "guest_Voronoi_volume_A3": 13.0, "largest_move_of_the_host_A": 0.13, "guest_Bader_charge_e": 1.56}}], "at_the_boundary": [{"form": "in place of Ni, 1.4 Å from the plane (the tightest site)", "such_places_per_nm2": 4.06, "r²SCAN": {"site_without_the_guest": {"neighbours": "7 Al at a mean 2.55 Å and 5 Ni at a mean 2.57 Å", "Voronoi_volume_A3": 11.5}, "guest_to_neighbours_A": {"Ni": [2.39, 2.45, 2.56, 2.57, 2.8], "Al": [2.58, 2.58, 2.6, 2.72, 2.72, 2.81, 2.83]}, "guest_Voronoi_volume_A3": 12.7, "largest_move_of_the_host_A": 0.16, "guest_Bader_charge_e": 1.55, "segregation_energy_eV": -0.63}}, {"form": "in place of Ni, 1.3 Å from the plane", "such_places_per_nm2": 4.06, "r²SCAN": {"site_without_the_guest": {"neighbours": "7 Al at a mean 2.54 Å and 4 Ni at a mean 2.56 Å", "Voronoi_volume_A3": 12.0}, "guest_to_neighbours_A": {"Ni": [2.41, 2.49, 2.61, 2.61], "Al": [2.58, 2.62, 2.73, 2.73, 2.81, 2.82, 2.82]}, "guest_Voronoi_volume_A3": 13.9, "largest_move_of_the_host_A": 0.25, "guest_Bader_charge_e": 1.53, "segregation_energy_eV": -0.59}}, {"form": "in place of Ni, 1.4 Å from the plane", "such_places_per_nm2": 4.06, "r²SCAN": {"site_without_the_guest": {"neighbours": "8 Al at a mean 2.53 Å and 4 Ni at a mean 2.68 Å", "Voronoi_volume_A3": 11.9}, "guest_to_neighbours_A": {"Ni": [2.54, 2.54, 2.73, 2.95, 3.06, 3.06], "Al": [2.58, 2.59, 2.59, 2.67, 2.72, 2.75, 2.75, 2.75]}, "guest_Voronoi_volume_A3": 13.3, "largest_move_of_the_host_A": 0.25, "guest_Bader_charge_e": 1.57, "segregation_energy_eV": -0.49}}, {"form": "in place of Ni, 1.6 Å from the plane (the roomiest site)", "such_places_per_nm2": 4.06, "r²SCAN": {"site_without_the_guest": {"neighbours": "8 Al at a mean 2.54 Å and 5 Ni at a mean 2.81 Å", "Voronoi_volume_A3": 12.2}, "guest_to_neighbours_A": {"Ni": [2.52, 2.52, 2.7, 2.98, 2.98], "Al": [2.56, 2.59, 2.59, 2.65, 2.68, 2.7, 2.95, 2.95]}, "guest_Voronoi_volume_A3": 13.8, "largest_move_of_the_host_A": 0.24, "guest_Bader_charge_e": 1.54, "segregation_energy_eV": -0.34}}, {"form": "in place of Ni, 2.8 Å from the plane", "such_places_per_nm2": 4.06, "r²SCAN": {"site_without_the_guest": {"neighbours": "7 Al at a mean 2.47 Å and 5 Ni at a mean 2.72 Å", "Voronoi_volume_A3": 11.8}, "guest_to_neighbours_A": {"Ni": [2.39, 2.65, 2.82, 2.82, 2.83], "Al": [2.64, 2.65, 2.65, 2.67, 2.68, 2.68, 2.69]}, "guest_Voronoi_volume_A3": 13.7, "largest_move_of_the_host_A": 0.32, "guest_Bader_charge_e": 1.55, "segregation_energy_eV": -0.33}}, {"form": "in place of Ni, 2.7 Å from the plane", "such_places_per_nm2": 4.06, "r²SCAN": {"site_without_the_guest": {"neighbours": "7 Al at a mean 2.46 Å and 5 Ni at a mean 2.71 Å", "Voronoi_volume_A3": 11.7}, "guest_to_neighbours_A": {"Ni": [2.47, 2.67, 2.69, 2.78, 2.78], "Al": [2.6, 2.61, 2.63, 2.66, 2.66, 2.71, 2.71]}, "guest_Voronoi_volume_A3": 13.5, "largest_move_of_the_host_A": 0.24, "segregation_energy_eV": -0.25}}], "lowest_form": {"segregation_energy_eV": {"r²SCAN": -0.63, "PBEsol": -0.62, "RPBE": -0.58}, "agreement": "The methods agree on the sign. In r²SCAN, PBEsol and RPBE the boundary binds the guest. They span 0.05 eV, or 8% of the largest."}, "cohesion": {"method": "The cell is parted at a weak cut, though not the weakest, by 13 Å of vacuum, with a dipole correction, and relaxed. The change in the work of separation is the guest's energy on the faces less that in its lowest form at the boundary (Rice and Wang's measure), so a positive one strengthens it and a negative one embrittles it. This is ideal brittle parting, with no plasticity, and it matters only as far as the guest gathers there. r²SCAN relaxed 3 of the potential's forms on the faces.", "lab_check": "Too few measurements could be compared to pass or fail our changes to cohesion in conducting compounds. r²SCAN had the right sign for 0 of 2 guests that mechanical tests find to strengthen NiAl's boundaries, or for 2 of 2 with the guest left where the cut finds it. No other compound was checked.", "with_the_guest_in_its_lowest_form_on_or_just_under_either_face": {"form": "in place of Ni, 0.8 Å beyond the outermost plane of a face that ends in Ni", "r²SCAN": {"site_without_the_guest": {"neighbours": "4 Al at a mean 2.38 Å and 3 Ni at a mean 2.57 Å"}, "guest_off_that_site_A": 0.85, "guest_to_neighbours_A": {"Ni": [2.7, 2.7], "Al": [2.81, 2.9, 2.9, 3.0]}, "largest_move_of_the_host_A": 0.1, "guest_Bader_charge_e": 1.23, "change_in_work_function_eV": -0.31, "segregation_energy_eV": -2.57}, "change_in_work_of_separation_eV_per_guest": {"r²SCAN": -1.94, "PBEsol": -2.01, "RPBE": -1.63}, "at_this_coverage": {"r²SCAN": {"J_m2": -0.42, "percent_of_the_clean_work": -10.4}}, "agreement": "The methods agree on the sign. In r²SCAN, PBEsol and RPBE it lowers the work of this parting, which may not be the easiest. They span 0.38 eV, or 19% of the largest."}, "with_the_guest_left_where_that_cut_finds_it": "That cut misses the guest, which stays 2.5 Å under a face."}, "structure": {"about": "The lowest form at the boundary, relaxed in r²SCAN, in Å, from the guest outwards. The boundary is normal to z.", "cell": [[6.075, 6.075, 0.0], [-6.075, 6.075, 0.0], [0.0, 0.0, 27.729]], "atoms": "Mg 0.00 0.00 0.00; Ni 0.00 0.65 -2.30; Ni 0.00 -2.08 -1.30; Ni 2.02 1.57 -0.05; Ni -2.03 1.57 -0.06; Al 2.17 -0.44 1.32; Al -2.17 -0.45 1.32; Al 0.00 1.77 1.90; Al -2.12 -0.64 -1.58; Al 2.12 -0.64 -1.58; Ni 0.00 -0.53 2.75; Al 0.00 -2.49 1.29; Al 0.00 2.73 -0.73; Al 0.00 -1.35 -3.60; Al -2.03 1.99 -2.60; Al 2.03 1.99 -2.60; Al -2.02 -3.37 -0.73; Al 2.02 -3.38 -0.73; Ni 4.07 0.00 0.06; Ni -4.08 0.00 0.06; Ni 2.02 -2.23 2.80; Ni -2.02 -2.23 2.80; Al -2.01 0.36 3.80; Al 2.01 0.36 3.80; Al 2.00 3.68 1.23; Al -2.00 3.68 1.23; Ni 0.00 -4.48 -0.08; Ni -2.03 0.01 -4.05; Ni 2.03 0.01 -4.05; Ni -2.03 -2.67 -3.09; Ni 2.03 -2.67 -3.09; Ni 0.00 3.40 -3.09; Ni 0.00 1.74 4.28; Ni -2.01 3.97 -1.27; Ni 2.01 3.97 -1.27; Ni -4.08 0.68 -2.25; Ni 4.08 0.68 -2.25; Al 4.05 1.66 1.81; Al -4.05 1.66 1.81; Al 0.00 1.37 -4.58; Ni 0.00 3.90 2.83; Al 0.00 -4.07 -2.62; Ni 4.06 -0.56 2.88; Ni -4.06 -0.56 2.88; Al 0.00 -2.85 4.27; Al 0.00 -0.32 5.53; Al -4.06 -1.34 -3.59; Al 4.06 -1.34 -3.59; Al 0.00 5.46 -1.51; Al -2.02 3.22 4.26; Al 2.02 3.22 4.26; Al 0.00 5.64 1.26; Ni -2.03 -1.71 5.18; Ni 2.03 -1.71 5.18; Ni 0.00 -0.67 -5.98; Ni -2.02 2.70 -4.98; Ni 2.03 2.70 -4.98; Ni 0.00 -3.37 -5.00; Ni -4.04 1.75 4.24; Ni 4.04 1.75 4.24; Al -2.02 -2.02 -5.47; Al 2.03 -2.02 -5.47; Al -4.05 1.37 -4.56; Al 4.05 1.37 -4.56; Ni -2.02 1.14 6.04; Ni 2.02 1.14 6.04; Al -2.02 0.68 -6.44; Al 2.03 0.68 -6.44; Ni 0.00 4.38 5.19; Al 0.00 4.06 -5.47; Al 0.00 -5.69 3.80; Al -4.05 -0.30 5.52; Al 4.05 -0.30 5.52; Al 0.00 2.44 6.56; Ni -4.05 -0.66 -5.97; Ni 4.05 -0.66 -5.97; Ni 0.00 2.04 -6.96; Ni 0.00 -6.07 -4.04; Ni 0.00 -2.29 6.95; Al -2.03 -3.64 6.55; Al 2.03 -3.64 6.55; Al -2.02 -0.92 7.47; Al 2.03 -0.92 7.47; Ni 0.00 -4.92 6.04; Al 0.00 -2.68 -7.35; Ni 0.00 0.41 7.92; Ni -2.02 3.79 6.95; Ni 2.03 3.79 6.95; Ni -2.02 -1.39 -7.85; Ni 2.03 -1.39 -7.85; Ni -2.02 -4.04 -6.95; Ni 2.03 -4.04 -6.95; Al -2.02 3.39 -7.34; Al 2.03 3.39 -7.34; Al 0.00 0.06 -8.38; Al 0.00 -5.40 -6.44; Al -2.02 1.77 8.42; Al 2.03 1.77 8.42; Ni -4.04 0.41 7.92; Ni 4.05 0.41 7.92; Ni -2.02 1.46 -8.72; Ni 2.03 1.46 -8.72; Al 0.00 5.16 7.47; Ni 0.00 4.68 -7.85; Al -4.05 0.06 -8.38; Al 4.05 0.06 -8.38; Ni 0.00 3.13 8.91; Al 0.00 -4.31 8.42; Al 0.00 -1.62 9.35; Ni -2.02 -2.96 8.91; Ni 2.03 -2.96 8.91; Ni 0.00 -2.00 -9.64; Ni 0.00 -4.62 -8.72; Al 0.00 2.61 -9.64; Ni -2.02 -0.26 9.87; Ni 2.03 -0.26 9.87; Al -4.05 -1.62 9.35; Al 4.05 -1.62 9.35; Al -2.02 -0.62 -10.10; Al 2.03 -0.62 -10.10; Al 0.00 1.09 10.30; Al -2.02 -3.47 -9.64; Al 2.03 -3.47 -9.64; Ni -4.05 -2.00 -9.64; Ni 4.05 -2.00 -9.64; Ni 0.00 0.32 -11.03; Al -4.05 1.09 10.29; Al 4.05 1.09 10.30; Ni -2.02 2.41 10.81; Ni 2.03 2.41 10.81; Ni 0.00 -3.67 10.81; Ni -2.02 1.98 -11.09; Ni 2.03 1.98 -11.09; Ni 0.00 5.81 9.87; Al 0.00 5.45 -10.10; Al -2.02 -2.25 11.28; Al 2.03 -2.25 11.28; Ni 0.00 -0.90 11.66; Ni -4.05 0.32 -11.03; Ni 4.05 0.32 -11.03; Ni 0.00 -4.09 -11.09; Al 0.00 3.82 11.28; Al 0.00 -1.91 -12.06; Ni -4.05 -0.90 11.66; Ni 4.05 -0.90 11.66; Al -2.02 0.37 12.38; Al 2.03 0.37 12.38; Ni 0.00 1.84 12.60; Al -2.02 0.20 -12.61; Al 2.03 0.20 -12.61; Al 0.00 2.14 -12.65; Al -4.05 -1.91 -12.06; Al 4.05 -1.91 -12.06; Ni -4.05 1.84 12.59; Ni 4.05 1.84 12.59; Al -2.02 -3.93 -12.65; Al 2.03 -3.93 -12.65; Al 0.00 -2.93 13.14; Al 0.00 -5.71 12.38; Al -2.02 3.14 13.15; Al 2.03 3.14 13.15; Ni 0.00 -0.23 -13.76; Al 0.00 -5.87 -12.61; Ni -2.02 -1.84 13.79; Ni 2.03 -1.84 13.79; Ni -4.05 -0.23 -13.76; Ni 4.05 -0.23 -13.76; Ni 0.00 4.24 13.79"}, "run_times": ["relaxations with the learned potential PET-MAD, which propose the guest's sites, 3 runs (128 to 168 atoms): 60 to 293 s each on 16 vCPUs (AMD EPYC).", "r²SCAN relaxation, 10 runs (128 to 168 atoms): 86 to 538 s each on 8 vCPUs (AMD EPYC, AMD EPYC 9755, Intel Xeon).", "r²SCAN single point, with a search for lower electronic states, in the DFT code, 2 runs (128 atoms): 30 to 37 s each on one H200.", "PBEsol stresses of the perfect crystal, for its lattice, in the DFT code (2 atoms): 5 s on 16 vCPUs (AMD EPYC).", "PBEsol single point, with a search for lower electronic states, in the DFT code, 3 runs (128 to 168 atoms): 18 to 27 s each on one H200.", "PBEsol single point, with a search for lower electronic states, in the DFT code (128 atoms): 56 s on 16 vCPUs (AMD EPYC).", "RPBE stresses of the perfect crystal, for its lattice, in the DFT code (2 atoms): 7 s on 16 vCPUs (AMD EPYC).", "RPBE single point, with a search for lower electronic states, in the DFT code, 2 runs (128 to 168 atoms): 22 to 24 s each on one H200.", "RPBE single point, with a search for lower electronic states, in the DFT code (128 atoms): 88 s on 16 vCPUs (AMD EPYC).", "r²SCAN single point, with a search for lower electronic states, in the DFT code, 7 runs (168 atoms): 582 to 1,467 s each on 16 vCPUs (AMD EPYC, Intel Xeon).", "PBEsol single point, with a search for lower electronic states, in the DFT code, 3 runs (168 atoms): 28 to 33 s each on one H100.", "RPBE single point, with a search for lower electronic states, in the DFT code, 4 runs (168 atoms): 28 to 38 s each on one H100.", "r²SCAN relaxation (168 atoms): 17 s on one H200.", "r²SCAN relaxation, 3 runs (168 atoms): 133 to 258 s each on 16 vCPUs (AMD EPYC).", "r²SCAN relaxation (168 atoms): 19 s on one H100.", "r²SCAN single point, with a search for lower electronic states, in the DFT code, 4 runs (168 atoms): 75 to 83 s each on one H100."]}